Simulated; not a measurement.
{"formula": "K2CoF5", "space_group": "Pmmm", "property": "relaxed structure and formation energy", "method": {"name": "r²SCAN+U (U = 2.3 eV on Co)", "program": "dft", "known_error": "On oxides and halides with a U in our tests, it missed measured formation enthalpies by 0.03 eV per atom and volumes by 1% on average. Its competing phases and elements may have used any of our builds. Put on one zero, their energies agreed within 0.13 meV per atom in nine of ten, but about one magnetic run in fifty ended in another state."}, "notes": ["A learned potential took the relaxation's first steps, and DFT finished it. No distortion of lower symmetry was looked for, except any that an order of spins or orbitals brings, so the crystal may be unstable against one.", "The hull is built from a list of measured and predicted phases of these elements, in the same method. Most of those were relaxed by a learned potential and then loosely by DFT, which in a few left the potential's cell as it was.", "The energies of the metals with a U, and of O₂, F₂ and Cl₂, each have a shift that is fitted to measured formation enthalpies.", "In our tests on fluorides of Cr and Co, the method favoured the metal's higher valence by about 0.2 eV per metal atom, which bears on the energy above the hull.", "A label such as K1 counts that element's sites, in the structure's order.", "The formation energy is relative to bcc K, Co's fitted energy and F₂'s fitted energy.", "Its gap is called direct or indirect in the zone of the magnetic cell, which is twice as large as the crystal's primitive cell and folds its bands.", "In our tests on five chlorides and bromides, the gap in r²SCAN with a U was up to 1.5 eV too narrow. We have tested no fluoride, whose gap may be several eV too narrow.", "r²SCAN+U can choose the wrong magnetic order, or give one to a crystal that really has none.", "With a U, an order of the d orbitals can distort a crystal far more than it really does."], "caution": "Some of these results are doubtful; see the notes after them.", "structure": {"cell": {"a": 3.887, "b": 5.837, "c": 5.928}, "sites": [["K", "1a", 0, 0, 0], ["K", "1g", 0, 0.5, 0.5], ["Co", "1d", 0.5, 0, 0.5], ["F", "1c", 0, 0, 0.5], ["F", "4v", 0.5, 0.2252, 0.2717]], "relaxed_in": "r²SCAN+U (U = 2.3 eV on Co)", "before_relaxation": {"source": "a calculated one, made by putting other elements into a structure from the Materials Project or the Crystallography Open Database and relaxing it with the learned potential PET-OMat", "space_group": "P4/mmm", "cell": {"a": 5.975, "c": 3.857}, "sites": [["K", "2e", 0, 0.5, 0.5], ["Co", "1a", 0, 0, 0], ["F", "1b", 0, 0, 0.5], ["F", "4j", 0.2196, 0.2196, 0]]}}, "values": {"formation_energy_eV_per_atom": -2.661, "energy_above_hull_meV_per_atom": 27, "band_gap_eV": 2.4, "gap_is_direct": true, "least_direct_gap_eV": 2.4, "density_g_per_cm3": 2.87, "volume_Å3_per_atom": 16.81, "magnetic_order": "antiferromagnetic", "kind_of_order_is_decided_in_this_method": true, "net_moment_μB_per_formula_unit": 0.0, "dimensions_of_bonding": 3, "is_polar": false, "nearest_neighbours_Å": {"Co–F": 1.89, "K–F": 2.85}, "neighbours": {"K1": "10 F (8 at 2.85 and 2 at 2.96 Å)", "K2": "10 F (8 at 2.86 and 2 at 2.92 Å)", "Co": "6 F (4 at 1.89 and 2 at 1.94 Å) [CoF₆ octahedron]", "F1": "2 Co at 1.94 Å (180° apart) and 4 K (2 at 2.92 and 2 at 2.96 Å)", "F2": "1 Co at 1.89 Å and 4 K (2 at 2.85 and 2 at 2.86 Å)"}, "shortest_distances_of_other_pairs_Å": {"K–Co": 3.51, "K–K": 3.89, "Co–Co": 3.89}, "lowest_mixture_of_other_formulas": [{"formula": "K3CoF6", "space_group": "P2_1/c", "share_of_atoms": 0.625, "formation_energy_eV_per_atom": -2.748, "structure_is_by_analogy": true}, {"formula": "KCoF4", "space_group": "Pbcm", "share_of_atoms": 0.375, "formation_energy_eV_per_atom": -2.542, "structure_is_by_analogy": true}], "energy_above_that_mixture_meV_per_atom": 10}, "notes_on_the_results": {"notes": ["The crystal's structure is within 0.1 Å of space group P4/mmm.", "The crystal's relaxation began in space group P4/mmm with 8 atoms in the primitive cell, and didn't keep that symmetry.", "Through its 6 F, Co shares corners with 2 Co (Co–F–Co 180°). That count leaves out K.", "The crystal lies 27 meV per atom above another structure of this formula, one built by analogy with a form of K₂FeF₅, in space group C2/m. That structure has a formation energy of −2.688 eV per atom and 14.7 Å³ per atom, and is listed with 16 atoms in its primitive cell. On its own mesh of k-points, that structure's gap is 2.7 eV in r²SCAN+U (a full calculation may find another magnetic order, and a gap that differs by about 1 eV).", "Occupations of the d shells' natural orbitals, out of 1 for each spin, with U = 2.3 eV on Co: Co, majority 1.00 × 3, 0.99 × 2 and minority 1.00, 0.31, 0.22, 0.11 × 2.", "The electrons with a U may settle in several states, and this is the lowest that a search found in this cell. The orbitals with a U have less symmetry than the starting structure, and the atoms were free to follow."]}, "run_times": {"relaxation_and_ground_state": ["r²SCAN+U single point (8 atoms, 72 k-points, spin-polarised): 20 s on 4 vCPUs (Intel Xeon).", "r²SCAN+U search for the lowest filling of the orbitals, 3 runs (spin-polarised, light settings): from 8 s (16 atoms, 2×2×2 k-mesh) to 65 s (8 atoms, 16 k-points) on 4 vCPUs (Intel Xeon), summing to 91 s.", "r²SCAN+U single point, 21 runs: from 6 s (8 atoms, 48 k-points, light settings) to 14 s (16 atoms, 24 k-points, spin-polarised, light settings) on 4 vCPUs (Intel Xeon), summing to 3.8 min.", "r²SCAN+U relaxation, 5 runs (8 atoms, 72 k-points): from 13 s (7 steps) to 25 s (spin-polarised, 6 steps) on 4 vCPUs (Intel Xeon), summing to 95 s.", "r²SCAN+U relaxation, 2 runs (spin-polarised): 12 s (8 atoms, 280 k-points, 2 steps) and 33 s (16 atoms, 192 k-points, 5 steps) on 16 vCPUs (Intel Xeon).", "r²SCAN+U single point with band energies, 2 runs (16 atoms, 192 k-points, spin-polarised): 15 s (bands at 39 k-points) and 29 s (bands at 47 k-points) on 16 vCPUs (Intel Xeon).", "Together these used 52 vCPU-minutes."]}}